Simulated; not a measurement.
{"formula": "Bi2MnTe4", "space_group": "R-3m", "property": "the elastic constants, and the bulk, shear and Young's moduli", "method": {"name": "small strains, starting from the crystal as relaxed in optB88-vdW", "program": "VASP 6.6.1", "run_in": "optB88-vdW", "as_run": ["VASP strained the relaxed crystal, in optB88-vdW."], "by_quantity": ["bulk modulus: optB88-vdW, Hill's mean"], "in_general": "The cell is strained slightly along each independent direction, its atoms are relaxed, and the elastic constants are read from the stresses, in the ground state's own method and magnetic order. The moduli are Hill's means for a dense polycrystal at 0 K. They say how a perfect crystal gives at first, and nothing of when it yields or breaks. Our DFT code, VASP or ABINIT gives the forces and stresses, and our own scripts fit the constants to them. Outside our DFT code they also relax the atoms, and they correct VASP's stress for its cutoff."}, "notes": ["VASP strained the relaxed crystal, in optB88-vdW."], "structure": {"cell": {"a": 4.349, "c": 41.45}, "sites": [["Bi", "6c", 0, 0, 0.4222], ["Mn", "3a", 0, 0, 0], ["Te", "6c", 0, 0, 0.1314], ["Te", "6c", 0, 0, 0.2968]], "relaxed_in": "optB88-vdW", "starting_structure": "a measured one from the Crystallography Open Database"}, "values": {"bulk_modulus_in_GPa": 32, "shear_modulus_in_GPa": 18, "Young's_modulus_in_GPa": 45}, "notes_on_the_results": {"notes": ["Elastic constants in GPa (atoms relaxed under strains of about 1%, x along a and y in the plane of a and b, averaged over magnetic domains): C₁₁ = 64.0, C₁₂ = 22.8, C₁₃ = 21.4, C₃₃ = 38.4, C₄₄ = 20.2, C₁₄ = 7.1.", "A polycrystal, by Hill's mean: bulk modulus 32.0 GPa, shear modulus 17.6 GPa, Young's modulus 44.7 GPa, Poisson's ratio 0.27."]}, "run_times": {"this_calculation": ["The learned potential PET-OMat, finite-difference Hessian to precondition DFT's relaxation, 9 runs (14 atoms): 12 to 14 s each on 4 vCPUs (AMD EPYC), summing to 1.9 min.", "VASP, optB88-vdW relaxation in a fixed cell for the elastic constants, 9 runs (14 atoms, 120 k-points, spin-polarised): from 14 min (2 steps) to 51 min (4 steps) on 16 vCPUs, summing to 4.1 h.", "VASP, optB88-vdW single point for the elastic constants (14 atoms, 120 k-points, spin-polarised): 13 min on 16 vCPUs (AMD EPYC).", "Together these used 69 vCPU-hours."]}}